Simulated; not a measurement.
{"film": "amorphous In–Ga–Zn oxide (In:Ga:Zn = 1:3:2)", "defect": "one added H", "method": "Plane-wave PAW DFT in VASP 6.6.1, with the potentials In_d, Ga_d_GW, Zn, O and H, at 450 eV, in a periodic amorphous cell of about 72 metal atoms, made self-consistent at the one k-point (¼, ¼, ¼). Each run begins with a rough one in PBEsol, which in a charged cell gives a BRMIX warning, as it starts from neutral atoms. Every run is a single point at a structure that r²SCAN relaxed in our DFT code, in a cell that a learned potential had quenched. A defect's structure is a minimum from a search about one site. It needn't be the lowest there, nor its charge the stable one. The cell has one defect for about 100 O, and a uniform background cancels any charge. Its O are matched to the perfect film's by the least movement, which also names any vacant site, and a distance from the defect is from the nearest of that site and its H. r²SCAN and LAK are meta-GGAs, and HSE06 is a screened hybrid. A quadrupole coupling, as NMR sees it, is C_Q = eQV_zz/h, where V_zz is the largest principal value in size of the electric field gradient at the nucleus, with the atoms at rest and no spin. η is that tensor's asymmetry, from 0 to 1, and near 1 the sign of C_Q means little. Q is 2.85783 for ²H, −25.58 for ¹⁷O, 772 for ¹¹⁵In, 107 for ⁷¹Ga and 122 for ⁶⁷Zn, in mb (Pyykkö, Mol. Phys. 116, 1328, 2018), the last good to 8%. The cores are frozen, so their polarisation is left out. The atoms described are any H, any hydroxyl's O, the nearest metal to any H on metal and, where electrons are trapped, the nearby metal or pair of metals whose spheres gain most s electrons in r²SCAN. Beside an H, those must also match the metals that hold the electrons in our DFT code. If that leaves no O or no metal, the most changed one is added, which is that within 4 Å whose 1s level the defect moves most, up or down. In, Ga and Zn count as bonded to O within 2.65, 2.35 and 2.5 Å, and to H within 2.45, 2.2 and 2.25, and H to O within 1.3.", "film's_making": "The film is modelled by 8 cubic, periodic and stoichiometric cells of 168 atoms, with no surface and no hydrogen of their own. A learned potential cooled each from a melt, at 10 K/ps from 1,900 to 700 K, at no pressure. r²SCAN relaxed the cells to zero pressure, though a cube keeps a shear stress of about 1 GPa, and aged them: it put a vacancy (neutral, and +2) or a proton at each O, or a hydride beside each metal atom, relaxed, undid that and relaxed again, and kept any form that was over 0.04 eV lower with no O–O or metal–metal bond. A wider search can still find lower ones. A sputtered or ALD film isn't made so, and its structure may differ.", "known_errors": "Against PySCF's r²SCAN with all electrons in 11 small molecules, the gradients at In, Ga and Zn were on average 10 to 12% too small with the usual potentials, and 2 to 4% with semicore ones, which free the next s and p shells. With either they were about 4% too small at O, and 3% too large at H. In four cells of amorphous InGaZnO₄, semicore potentials raised In's by 10%, Ga's by 9% and Zn's by 4%. No value here is corrected for that. In five defects' cells with the usual potentials, a cutoff of 600 eV or four k-points moved an element's in r²SCAN by under 1% on average. No larger cell was tried, and no second code has repeated a film.", "lab_check": "Against seven measured couplings of Zn, Ga and O in crystalline oxides and hydroxides, r²SCAN's median miss was 20%, which misses our bar of 15%, LAK's 20% and HSE06's 18%. r²SCAN's were 20 to 26% too small at three Ga, 43% at the one Zn, and up to 17% too large at three O. With semicore potentials, which we tried afterwards, its median miss was 18%. We found none at In or H, or in a film.", "series": "Quadrupole couplings: added H atoms in amorphous In–Ga–Zn oxide (In:Ga:Zn = 1:3:2)", "cell": {"name": "cell 7, site 116", "atoms_with_no_defect": "In12 Ga36 Zn24 O96", "side_Å": 12.93, "film's_density_g/cm³": 5.48}, "charge": "−1", "hydrogen_is": "a hydroxyl", "atoms_within_4_Å_of_the_defect_or_described_below,_by_their_numbers_in_this_cell,_xyz_in_Å": "H 168: 0.00 0.00 0.00; O 85: 0.39 0.80 0.38; Ga 26: -0.81 2.16 0.01; Zn 55: 1.74 0.14 1.82; O 119: -2.50 -1.17 0.57; O 157: 0.20 -2.30 -1.71; O 131: -2.52 1.43 -0.03; O 154: 2.79 -0.89 0.05; O 117: -1.46 0.01 -2.55; O 116: 0.76 -1.46 2.46; Zn 65: 1.98 -1.65 -1.54; In 4: -1.35 -1.70 2.40; O 103: -0.72 2.82 -1.72; O 98: -1.99 0.39 2.72; Zn 68: -3.10 -0.11 -1.50; Ga 46: -0.80 -1.56 -3.14; Ga 40: -3.34 0.34 1.38; In 11: 3.67 0.97 -0.16; Zn 56: -0.79 1.62 -3.37; O 163: 2.96 1.91 1.52; O 78: -0.94 3.49 1.33; In 10: -2.33 -2.71 4.76", "about_this_form": ["Its H is bonded as at charge +1, and metals nearby trap the two further electrons. Except in Ga-rich films with no In, such forms nearly always lie over their site's form at +1 in HSE06, even with the Fermi level at the conduction edge."], "nuclei": [{"nucleus": "²H of atom 168", "is": "a hydroxyl's H", "neighbours_(and_how_many_O_each_metal_has)": "nearest O at 0.969 and 2.82 Å; its O has Ga at 1.86 Å (4 O), Zn at 2.07 Å (5 O)", "C_Q_MHz": {"r²SCAN": 0.292, "LAK": 0.293, "HSE06": 0.294}, "η": {"r²SCAN": 0.09, "LAK": 0.09, "HSE06": 0.09}}, {"nucleus": "¹⁷O of atom 85", "is": "a hydroxyl's O", "neighbours_(and_how_many_O_each_metal_has)": "Ga at 1.86 Å (4 O), Zn at 2.07 Å (5 O); H at 0.969 Å", "from_the_defect_Å": 0.97, "in_the_perfect_film": "Ga at 1.83 Å (4 O), Zn at 1.97 Å (4 O), In at 2.13 Å (5 O)", "moved_from_there_Å": 0.39, "in_the_perfect_film_in_r²SCAN": {"C_Q_MHz": 4.76, "η": 0.87}, "C_Q_MHz": {"r²SCAN": 7.73, "LAK": 7.47, "HSE06": 7.87}, "η": {"r²SCAN": 0.78, "LAK": 0.89, "HSE06": 0.75}}, {"nucleus": "¹¹⁵In of atom 4", "is": "a metal with a share of the trapped electrons", "neighbours": "O at 2.12, 2.15, 2.21 and 2.23 Å; nearest metal In at 2.74 Å", "from_the_defect_Å": 3.24, "in_the_perfect_film": "O at 2.08, 2.13, 2.13, 2.14 and 2.16 Å; nearest metal Ga at 2.97 Å", "moved_from_there_Å": 1.35, "s_electrons_gained_in_r²SCAN": 0.12, "in_the_perfect_film_in_r²SCAN": {"C_Q_MHz": 259, "η": 0.49}, "C_Q_MHz": {"r²SCAN": 106, "LAK": -127, "HSE06": -121}, "η": {"r²SCAN": 1.0, "LAK": 0.8, "HSE06": 0.9}}, {"nucleus": "¹¹⁵In of atom 10", "is": "a metal with a share of the trapped electrons", "neighbours": "O at 2.11, 2.22, 2.35, 2.45 and 2.49 Å; nearest metal In at 2.74 Å", "from_the_defect_Å": 5.95, "in_the_perfect_film": "O at 2.05, 2.05, 2.12, 2.30 and 2.32 Å; nearest metal Zn at 2.90 Å", "moved_from_there_Å": 0.11, "s_electrons_gained_in_r²SCAN": 0.12, "in_the_perfect_film_in_r²SCAN": {"C_Q_MHz": -349, "η": 0.34}, "C_Q_MHz": {"r²SCAN": -418, "LAK": -432, "HSE06": -447}, "η": {"r²SCAN": 0.76, "LAK": 0.73, "HSE06": 0.75}}], "other_atoms_within_4_Å": {"columns": "the atom (and its neighbours), its distance from the defect in Å, C_Q in MHz in the perfect film in r²SCAN, the same here in r²SCAN, LAK and HSE06, and η here in r²SCAN", "rows": ["Ga 26 (4 O) 2.31 -13.7 6.4 6.1 6.4 0.54", "Zn 55 (5 O, was 4 O) 2.52 39.7 30.0 30.8 30.1 0.24", "O 119 (InGa2Zn) 2.82 -2.10 -3.20 -3.04 3.39 0.99", "O 157 (Ga2Zn) 2.88 4.27 4.96 4.60 5.15 0.15", "O 131 (Ga2Zn2, was InGa2Zn) 2.90 2.97 -3.30 -3.18 -3.42 0.88", "O 154 (InZn3, was InZn2) 2.93 -3.47 -2.79 -2.61 -2.98 0.54", "O 117 (GaZn2) 2.94 5.26 4.96 4.48 5.16 0.22", "O 116 (In2Zn2) 2.95 1.41 -1.68 -1.47 -1.74 0.83", "Zn 65 (4 O) 3.00 22.6 21.1 21.4 21.5 0.64", "O 103 (Ga2Zn) 3.38 4.99 4.65 -4.27 4.86 0.96", "O 98 (InGa2) 3.39 4.12 -3.80 -3.59 -4.02 0.82", "Zn 68 (6 O, was 5 O) 3.45 24.5 -18.0 -18.4 -18.5 0.93", "Ga 46 (4 O) 3.59 -19.6 -17.2 -17.3 -17.9 0.63", "Ga 40 (5 O) 3.63 -20.4 -20.2 -20.3 -20.9 0.45", "In 11 (4 O) 3.80 106 -106 -104 -113 0.85", "Zn 56 (4 O) 3.82 -15.4 -17.2 -17.5 -18.1 0.62", "O 163 (InZn3) 3.84 -2.38 -2.04 -1.85 -2.20 0.31", "O 78 (InGaZn2) 3.85 -3.08 3.84 3.62 3.99 0.89"]}, "run_times": ["r²SCAN ground state, with core levels and field gradients, in VASP, 2 runs (168 to 169 atoms): 778 to 802 s each on 16 vCPUs (AMD EPYC, Intel Xeon).", "LAK ground state, with core levels and field gradients, in VASP (169 atoms): 842 s on 16 vCPUs (Intel Xeon).", "HSE06 ground state, with core levels and field gradients, in VASP (169 atoms): 5,812 s on 16 vCPUs (AMD EPYC)."]}